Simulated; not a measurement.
{"formula": "La4FeIn", "space_group": "Immm", "property": "electric field gradients and quadrupole couplings", "method": {"name": "r²SCAN", "program": "dft", "known_error": "In our tests on 74 crystals, none a known magnet or with a U, 83 quadrupole couplings lay typically 10% from the measured ones, but small ones can be far off, and in four salts with nearly degenerate d orbitals Fe's Mössbauer splittings were mostly 1.6 to 3 times too large."}, "notes": ["The gradients are for atoms at rest. Vzz is the tensor's principal value of largest size. A coupling is the size of eQVzz/h, for the isotope's tabulated quadrupole moment Q (Stone, IAEA, INDC(NDS)-0833, 2021). A site's number counts its element's sites in the structure's order.", "Spin–orbit coupling is left out, which can move the gradients at and beside In. In our tests it moved some heavy elements' by next to nothing, and Bi's in Bi₂Se₃ by over half.", "At La1, La2, La3 and Fe, a coarser mesh of k-points may change the gradient by up to a quarter, or by 0.04 × 10²¹ V/m² where it is small.", "The gradients are those of the magnetic state, whose order, uneven filling of the orbitals or slight distortion can give a site a gradient or an asymmetry that the structure's symmetry forbids. Where it makes a site's atoms differ, the largest is given. An NQR line leaves out the hyperfine field of that order, which would split it.", "The remaining notes are on the crystal's structure and ground state.", "r²SCAN puts the magnetic metals Cr, Fe and Co too low in energy beside many of their compounds, so one that has been made can seem unstable, most of all where that element is among its competing phases.", "r²SCAN can give a metal moments that are too large, or that the real one lacks, and can choose the wrong order."], "caution": "Some of these results are doubtful; see the notes after them.", "structure": {"cell": {"a": 6.14, "b": 7.405, "c": 16.025}, "sites": [["La", "4g", 0, 0.2811, 0], ["La", "4i", 0, 0, 0.188], ["La", "8l", 0, 0.237, 0.3802], ["Fe", "4e", 0.3093, 0, 0], ["In", "4j", 0.5, 0, 0.3047]], "relaxed_in": "r²SCAN", "starting_structure": "a guess, made by putting other elements into a known structure and scaling its cell"}, "values": {"sites": {"La1": {"Vzz_1e21_V_per_m2": -11.6, "asymmetry": 0.34, "isotope": "139La", "quadrupole_coupling_size_MHz": 57.8, "highest_NQR_line_MHz": 12.2}, "La2": {"Vzz_1e21_V_per_m2": -8.57, "asymmetry": 0.84, "isotope": "139La", "quadrupole_coupling_size_MHz": 42.7, "highest_NQR_line_MHz": 8.45}, "La3": {"Vzz_1e21_V_per_m2": 5.51, "asymmetry": 0.15, "isotope": "139La", "quadrupole_coupling_size_MHz": 27.5, "highest_NQR_line_MHz": 5.87}, "Fe": {"Vzz_1e21_V_per_m2": -2.21, "asymmetry": 0.86}, "In": {"Vzz_1e21_V_per_m2": -3.36, "asymmetry": 0.12, "Vzz_axis": "along c", "isotope": "115In", "quadrupole_coupling_size_MHz": 62.7, "highest_NQR_line_MHz": 10.4}}}, "ground_state": {"method": "r²SCAN", "program": "dft", "energy_above_hull_meV_per_atom": 79, "magnetic_order": "antiferromagnetic"}, "notes_on_the_results": {"notes": ["By Löwdin's projections, In's p orbital along the axis of Vzz holds 0.82 electrons, and the two across it 0.81 each on average. These counts move charge from anions to cations, so they compare only between sites with like neighbours, and to about 0.03 electron. In our tests an imbalance of under 0.2 electron followed the gradient poorly.", "Where the asymmetry is near 1, Vzz's sign and axis say little.", "The remaining notes are on the crystal's structure and ground state.", "The crystal's relaxation began in space group C2/c with 12 atoms in the primitive cell, and ended within 0.03 Å of the higher symmetry of space group Immm."]}, "run_times": {"this_property": ["r²SCAN single point with electric field gradients, 2 runs (24 atoms, spin-polarised): 2.8 min (120 k-points) and 13 min (280 k-points) on 16 vCPUs (AMD EPYC).", "r²SCAN single point (24 atoms, 120 k-points, spin-polarised): 7.6 min on 16 vCPUs (Intel Xeon).", "Together these used 6.3 vCPU-hours."]}}